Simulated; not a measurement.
{"step": "AlHI2* → AlI2* + H*", "face": "CoAl(110)", "about": "Part of a network of reactions for the thermal atomic layer deposition of CoAl on itself. The slab was cut from the crystal at rev-vdW-DF2's lattice (a = 2.839 Å), and is 6.2 Å thick, with its lowest 50% of atoms held and Al and Co outermost. It's the face that NiAl and RhAl have lowest in rev-vdW-DF2, and its surface energy is 5% above that of CoAl's own lowest, (210), at the middle of the film's range of chemical potentials. In rev-vdW-DF2's tests of this slab with Cl, CO and an adatom, a finer k-mesh than the energies' moved an energy of adsorption by up to 0.02 eV (0.8%), a wider cell (where the site was the same) by 0.006 eV (0.3%), and more held layers by 0.04 eV (1.9%), where the percentages are of those energies' mean size. The clean slab has no moment in rev-vdW-DF2, but r²SCAN+rVV10 has a magnetic state that is 41 meV an atom lower, which isn't used.", "method": "Plane-wave PAW DFT in our DFT code. rev-vdW-DF2 made the structures and vibrations, from starts that learned potentials proposed, and r²SCAN+rVV10, optB88-vdW and RPBE are single points on those structures. optB88-vdW is close kin to rev-vdW-DF2, so their agreement shows little, and RPBE has no dispersion, so it binds large fragments too weakly. A star marks what is adsorbed. Each fragment is alone in its cell on a clean face, where a film that grows is crowded and rough. Energies are electronic, with no zero-point energy unless they say so. The slab is Al32Co32, with its lowest 32 atoms held, in a cell of 0.91 nm² by 22.5 Å, with a dipole correction. Its k-mesh is 2×2 shifted for structures and 3×3 shifted for energies, which are extrapolated from a Gaussian smearing of 0.2 eV. Each energy had a search for lower electronic states. rev-vdW-DF2's also tested for a magnet, and the other methods have spin only where it found one. Wavenumbers are with the slab held still, so by the reduced mass the stretch of a bond to one of its atoms is too low, by up to about half where that atom is much the lighter. Reactants and products are each at their lowest found, and apart, from runs that aren't among those timed here. Free molecules and solids were relaxed in rev-vdW-DF2 too, in cells and meshes of their own, and each method has one cutoff for them and the slab. Atoms count as bonded within 1.22 times the sum of their covalent radii plus 0.1 Å, and hollows of different stacking aren't told apart.", "search": "The learned potential PET-MAD began 18 scans and 40 guesses with the bonds half made, and refined the lowest, which it also tried at 24 other places. Another learned potential climbed from 32 copies of the lowest tops. DFT tried 3 of the lowest paths, and a lower one may exist. Moves between sites and conformers are taken to be faster than the step. One calculator jumped between all these structures, which is the likely cause of any warning on its trajectory's energy.", "known_errors": ["Against 15 barriers of small molecules on Ru, Rh, Ir and NiAl, derived from measurements (three are those of functionals that match molecular beams, one of them RPBE), the mean absolute error was 0.41 eV (46% of the mean size) in rev-vdW-DF2, 0.50 (55%) in r²SCAN+rVV10, 0.35 (39%) in optB88-vdW and 0.16 (18%) in RPBE. On average rev-vdW-DF2 put the 7 from the gas 0.56 eV (77%) too low, the 5 splittings on the surface 0.29 eV (31%) too low and the 3 recombinations 0.28 eV (22%) too high. In rev-vdW-DF2, 29 differences between them of over 0.2 eV (0.87 on average) were 58% off, and 86% had the right sign. So rev-vdW-DF2 missed our pass mark (0.2 eV and 25%, with differences under 50% off and 85% right in sign). RPBE met it. Trends between faces are barely tested. No measured case had a halogen, a precursor or a large ligand, or was on Mo or a silicide.", "In all 26 whole reactions that were checked against tabulated enthalpies (of metal halides, carbonyls and RuO₄), all four methods put the way from the gaseous precursor to the film too far uphill, by a mean 1.6 to 1.9 eV a molecule (47% to 57% of the mean size). Their spread doesn't show this error, and how it's shared among the steps is unknown.", "A random 162 steps were searched again on PET-MAD alone, about three times as hard and from another seed. In rev-vdW-DF2 its top was over 0.1 eV lower (about 14% of a typical barrier) in 24, and that much higher in 11. Only 10 of the lower ones were converged saddles that lead to the products, and those were at most 0.5 eV lower.", "As a test of the program alone, VASP made r²SCAN+rVV10 single points on the same structures for 1099 steps of smaller fragments without spin. Its barriers differed from our DFT code's by a mean 0.004 eV (0.6% of their mean size), and by at most 0.03."], "outcome": "On the lowest proposed path DFT couldn't converge this step's saddle, so the barrier is only an estimate, which may be too high or too low. The top is no stationary point: DFT relaxed it with its reacting coordinates held where PET-MAD's path was highest, and with springs on any other bond within the adsorbate that was about to part. Its distances from the slab were held too, as a first relaxation slid away from that point or was otherwise unsound. ", "reaction_energy_eV": {"rev-vdW-DF2": -0.43, "r²SCAN+rVV10": -0.51, "optB88-vdW": -0.44, "RPBE": -0.71, "range": "0.28 eV, 54% of their mean size (0.08 eV without RPBE)", "signs": "agree"}, "in_rev-vdW-DF2": {"apart": {"AlHI2*": "Al to 2 Al and 2 Co; I to 2 Al and 2 Co (×2)", "AlI2*": "Al to 2 Al and 2 Co; I to 2 Al and 2 Co", "H*": "H to 2 Co"}, "at_the_top": {"bonds_to_the_slab_Å": {"Al1–Co(s)": [2.39, 2.42], "Al1–Al(s)": [2.78, 2.8], "H2–Co(s)": [1.53], "I4–Al(s)": [3.25]}, "own_bonds_Å": {"Al1–H2": 1.93, "Al1–I3": 2.58, "Al1–I4": 2.61}, "bader_charge_e": 0.15, "bader_charges_e": {"Al1": 1.84, "H2": -0.39, "I3": -0.66, "I4": -0.64}, "work_function_eV": {"clean": 5.0, "with_it": 5.36}, "d_band_centre_of_the_bonded_atoms_when_clean_eV": -0.72, "largest_move_of_a_slab_atom_Å": 0.1, "wavenumbers_cm-1": "13i 23 27 46 73 107 160 293 327 349 717 1765", "structure_Å": "Al1 0.00 0.00 1.82; H2 -1.10 -1.53 1.38; I3 -1.71 1.18 3.34; I4 1.76 -1.34 3.20; Al(s) -1.73 1.18 -0.04; Al(s) 1.65 -1.21 -0.05; Co(s) 0.75 1.09 -0.17; Co(s) -0.87 -1.20 -0.10"}}, "notes": ["Another path has a saddle in rev-vdW-DF2, at +0.90 eV from this top.", "No barrier was sought between the gas and its adsorbed state."], "doubts": ["Some of these results are doubtful; see the notes after them."], "notes_on_the_results": {"doubts": ["AlI2* is 0.52 eV higher in rev-vdW-DF2 in the lowest pose found with no bond past the usual limit."]}, "run_times": ["a search for a fragment's poses with the learned potential PET-MAD (68 atoms): 159 s on 16 vCPUs (AMD EPYC).", "a search for a step's saddles with the learned potential PET-MAD (68 atoms): 877 s on 16 vCPUs (AMD EPYC).", "rev-vdW-DF2 search for a saddle and its ends in our DFT code, with the learned potential PET-MAD choosing the steps, 3 runs (68 atoms): 367 to 656 s each on 16 vCPUs (AMD EPYC, Intel Xeon).", "rev-vdW-DF2 relaxation of a slab in our DFT code (64 atoms): 17 s on 16 vCPUs (AMD EPYC).", "rev-vdW-DF2 single point on a slab in our DFT code, with a search for lower electronic states, 3 runs (64 to 68 atoms): 11 to 405 s each on 16 vCPUs (AMD EPYC).", "r²SCAN+rVV10 single point on a slab in our DFT code, with a search for lower electronic states, 2 runs (64 to 68 atoms): 62 to 148 s each on 16 vCPUs (AMD EPYC).", "optB88-vdW single point on a slab in our DFT code, with a search for lower electronic states, 2 runs (64 to 68 atoms): 23 to 41 s each on 16 vCPUs (AMD EPYC).", "RPBE single point on a slab in our DFT code, with a search for lower electronic states, 2 runs (64 to 68 atoms): 15 to 33 s each on 16 vCPUs (AMD EPYC).", "searches for saddles and their ends with a learned potential, and not DFT (68 atoms): 14 s on one shared H100.", "rev-vdW-DF2 relaxation of a held top in our DFT code, with the learned potential PET-MAD choosing the steps (68 atoms): 54 s on 16 vCPUs (AMD EPYC).", "rev-vdW-DF2 force constants of an adsorbate by finite differences in our DFT code (68 atoms): 248 s on 16 vCPUs (AMD EPYC)."]}